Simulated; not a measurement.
{"formula": "Ag5Zn6Ga", "space_group": "Immm", "property": "plasma frequency and Fermi velocity", "method": {"name": "r²SCAN", "program": "The DFT code and BoltzTraP2 26.3.1", "known_error": "In our tests on 28 metals, its plasma frequencies missed the measured ones by 13% in the median and were mostly too high, most of all in the magnets Fe and FeSn, at 1.7 and 2.6 times the measured."}, "notes": ["BoltzTraP2 interpolated the bands from 4063 irreducible k-points. The sums over the Fermi surface are at 300 K, without spin–orbit coupling. The plasma frequency is Drude's, unscreened. All electrons are taken to have one mean free path λ, which isn't calculated. Correlations that make electrons heavier are left out."], "values": {"plasma_frequency_eV": 7.51, "rms_fermi_velocity_1e5_m_per_s": 12.5, "resistivity_times_mean_free_path_1e-16_ohm_m2": 11.3, "lowest_plasma_frequency_eV": 6.63, "highest_plasma_frequency_eV": 8.22, "resistivity_times_mean_free_path_along_best_axis_1e-16_ohm_m2": 9.74, "resistivity_times_mean_free_path_along_worst_axis_1e-16_ohm_m2": 13.9}, "structure": {"cell": {"a": 4.103, "b": 7.309, "c": 12.42}, "sites": [["Ag", "2a", 0, 0, 0], ["Ag", "4i", 0, 0, 0.3313], ["Ag", "4j", 0.5, 0, 0.1643], ["Zn", "4h", 0, 0.2454, 0.5], ["Zn", "8l", 0, 0.2518, 0.1658], ["Ga", "2d", 0.5, 0, 0.5]], "relaxed_in": "r²SCAN", "starting_structure": "a calculated one from the Alexandria database"}, "ground_state": {"method": "r²SCAN", "program": "dft", "energy_above_hull_meV_per_atom": 42, "magnetic_order": "none"}, "notes_on_the_results": {"notes": ["The plasma frequency is 8.22 eV along b, 7.60 along a and 6.63 along c, with a root mean square of 7.51. On their own k-mesh, these sums have 0.21 states per eV and atom at the Fermi level.", "The resistivity times λ is 9.74 × 10⁻¹⁶ Ω m² along b, 11.0 along a and 13.9 along c, with a harmonic mean of 11.3.", "The remaining notes are on the crystal's structure and ground state.", "The crystal's relaxation began in space group C2/m with 12 atoms in the primitive cell, and ended within 0.03 Å of the higher symmetry of space group Immm."]}, "run_times": {"this_property": ["r²SCAN single point with band energies, 13 runs (12 atoms, 240 k-points): from 12 s (bands at 77 k-points) to 45 s (bands at 1,016 k-points) on 16 vCPUs (AMD EPYC), summing to 5.5 min.", "BoltzTraP2, band interpolation and Boltzmann transport, 4 runs (12 atoms, 6 bands): from 8 s (77 irreducible k-points) to 15 s (1,319 irreducible k-points) on 4 vCPUs (AMD EPYC), summing to 48 s.", "BoltzTraP2, band interpolation and Boltzmann transport (12 atoms, 6 bands, 4,063 irreducible k-points): 1.8 min on 32 vCPUs (AMD EPYC).", "Together these used 2.4 vCPU-hours."]}}